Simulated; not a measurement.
{"formula": "Li7NbO6", "space_group": "R3", "property": "point defect", "of": {"defect": "Mg on Li's site", "site": ["Li", "3a", 0, 0, 0]}, "method": {"name": "r²SCAN supercell at one k-point, searched from several starting structures in PBEsol, corrected for its size, and set against HSE06's band edges", "program": "VASP 6.6.1, with our DFT code for the band edges and the permittivity, and pydefect 0.10.1 for the correction"}, "notes": ["Charges from +1 to −1 were calculated, in a supercell of 84 atoms whose images lie 9.7 Å apart. There, at one mean-value k-point, away from Γ, VASP relaxed twelve defect structures with PBEsol, and then, with r²SCAN, the best at each charge that the defect held. A relaxation stops, often at its first step in the second functional, once it is predicted to gain under 4 meV more in the first or 8 meV in the second, and that gain is counted. One that runs out of steps may have up to 50 meV left. The size correction (after Kumagai and Oba) uses a static permittivity of 12.5 to 15.8 by axis. Of three sites it is on the one that is lowest at a charge of +1, by 0.55 and 0.62 eV in PBEsol. Its other charges were started only there, and on another site its levels may differ.", "Only the nearest neighbours are listed, so longer bonds may be left out. In such a compound of Nb, HSE06's gap may be too wide as well as too narrow, and the levels' depths err with it. The edges' error also passes into the formation energies of charged states, and of those with a shallow or localised carrier.", "The remaining notes are on the crystal's structure and ground state.", "In a wide-gap oxide of Ti, V, Nb, Ta, Mo or W, the gap in r²SCAN is typically 0 to 15% below the measured edge of absorption, by our tests."], "caution": "Some of these results are doubtful; see the notes after them.", "structure": {"cell": {"a": 5.516, "c": 14.576}, "sites": [["Li", "3a", 0, 0, 0], ["Li", "9b", 0.0065, 0.3886, 0.4619], ["Li", "9b", 0.0151, 0.7278, 0.5645], ["Nb", "3a", 0, 0, 0.3477], ["O", "9b", 0.0486, 0.6771, 0.095], ["O", "9b", 0.0549, 0.3531, 0.932]], "relaxed_in": "r²SCAN", "starting_structure": "a calculated one from the Materials Project"}, "values": {"host_band_gap_eV": 5.36, "stable_charges": [1, 0], "further_charges_may_be_stable": true, "transition_levels": [{"charges": "+1/0", "above_valence_band_eV": 4.04, "below_conduction_band_eV": 1.33, "kind": "electron localised at the defect"}], "formation_energy_with_fermi_level_at_valence_band_top_eV": {"+1": -3.44, "0": 0.6}, "formation_energy_with_fermi_level_in_mid_gap_eV": -0.76, "growth_for_these_energies": {"favours_the_defect": "most", "chemical_potentials_from_elements_at_0_K_eV": {"Mg": -1.17, "Li": -0.59}, "in_equilibrium_with": ["the phases into which the crystal would decompose, in its place", "solid Li₂O from the Materials Project", "solid Li₈Nb₂O₉ from the Materials Project", "solid MgO from the Materials Project", "solid LiNbO₂ from the Materials Project"]}, "unpaired_electrons": {"+1": 0, "0": 1}, "capture_of_a_carrier": {"charge_before": 0, "captures": "hole", "zero_phonon_line_eV": 4.04, "relaxation_energy_eV": 1.05, "mean_phonon_energy_meV": 84, "huang_rhys_factor": 12.4, "classical_barrier_to_nonradiative_capture_eV": 2.13, "emission_peak_if_radiative_eV": 2.99, "emission_width_at_300_K_eV": 0.73}}, "ground_state": {"method": "r²SCAN", "program": "our DFT code", "energy_above_hull_meV_per_atom": 39, "magnetic_order": "none"}, "notes_on_the_results": {"notes": ["The perfect crystal gains by a distortion that a defect or a carrier set off in another calculation, so it is probably unstable at 0 K, and these numbers are for the undistorted form.", "Aligned by the mean electrostatic potential, HSE06's valence-band top lies 0.77 eV below r²SCAN's, and its conduction-band bottom 0.41 eV above r²SCAN's, whose gap is 4.19 eV with the supercell's settings. Unless it is said below, a deep level stays put while those edges move, so its depth changes by that edge's shift.", "At the level (+1/0) the electron is localised on a single Nb (one with 6 O neighbours). Its energy is taken from the orbital that it fills, in the distorted cell with that orbital empty, since r²SCAN would spread it out, and moves with the conduction-band bottom from r²SCAN to HSE06. It isn't known whether the defect can turn negative, since no starting structure put a second electron into the first one's distortion.", "At a charge of +1, it has 6 O at 2.08 to 2.18 Å and 3 Li at 2.60 Å, where Li had 6 O at 2.07 to 2.37 Å and 3 Li at 2.45 Å. At a charge of 0 the defect has the localised electron. 77% of its orbital is on one Nb. The Nb's 6 bonds to O, of 1.97 to 2.09 Å, lengthen by between 0.01 and 0.12 Å.", "These energies put the crystal 39 meV per atom above its competing phases of other formulas, so it is taken as level with them, which narrows the chemical potentials' range or fixes them.", "At a charge of 0 the defect can capture a hole from the valence-band top, which frees 4.04 eV. The atoms then move, by 1.2 amu^½ Å in mass-weighted distance, and give 1.05 eV to phonons, so the emission peaks at 2.99 eV. Of that relaxation, 0.43 eV is the correction for the cell's size, mostly for the ions' polarisation beyond it. The motion and its forces are only those within the cell. By the forces that set off that motion, the phonons' mean energy is 84 meV, and so the Huang–Rhys factor is 12. That makes the band 0.70 eV wide at half its height in the cold, and 0.73 eV at 300 K. The two states' parabolas cross 2.1 eV up, which is the classical barrier to capture without light. Any error in HSE06's gap passes into these energies. Stiff modes rule the phonons' mean energy, so the Huang–Rhys factor is a lower bound. The hole is taken from its band's edge, though by this method it first traps itself in this crystal, by 0.87 eV, which would lower the zero-phonon line by as much. In our tests in GaN, this method's emission peaks were 0.15 to 0.9 eV too low.", "At a charge of −1 the extra electrons spread widely from each of the search's usual starting structures that settled in PBEsol, whose conduction band lies too low. A DX centre isn't ruled out.", "By this method an electron also traps itself in the perfect crystal, by 0.83 eV, so no more than the rest of its depth binds it to the defect.", "O₂ is taken as no richer than at 1000 K and 1 bar, and all else is at 0 K. With the Fermi level less than 3.44 eV above the valence-band top its energy is below zero, so it would form until it had pushed the Fermi level back."], "on_the_method": {"known_error": "Twenty donors' levels were 0.15 eV from measured ones on average, but the seven deeper than 0.1 eV were 0.4 off and the worst 1.4; formation energies were 0.5 eV off for Schottky and Frenkel pairs, nearly all in halides, and a like calculation of neutral oxygen vacancies was 0.8 eV off."}}, "run_times": {"this_property": ["Our DFT code, r²SCAN single point (14 atoms, 4×4×4 k-mesh): 5 s on 4 vCPUs (Intel Xeon Platinum 8124M).", "Our DFT code, HSE06 single point with band energies (14 atoms, 50 k-points, bands at 4 k-points): 50 s on 16 vCPUs (Intel Xeon).", "Our DFT code, r²SCAN single point with band energies (14 atoms, 196 k-points, bands at 4 k-points): 6 s on 4 vCPUs (AMD EPYC 9R45).", "Our DFT code, r²SCAN DFPT Γ-point phonons, permittivity and Born charges with their ground state (14 atoms, 4×4×4 k-mesh, further k-points of its own for the field's response): 20 s on 16 vCPUs (AMD EPYC).", "pydefect, finite-size charge corrections, 17 runs: 1 to 2 s each on 4 vCPUs (AMD EPYC), summing to 33 s.", "Its runs, timed or not, include those on the perfect crystal, and any on an element, but not those behind its hull of competing phases."]}}